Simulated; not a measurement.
{"formula": "MgRh2O4", "space_group": "Fd-3m", "property": "surface energy and band edges", "of": {"face": "(1 0 0)", "termination": "half a plane of Mg, with 2 O at 0.98 Å beneath it as cut"}, "method": {"name": "r²SCAN on a slab, with HSE06 for the band edges that are marked so", "program": "dft", "known_error": "In our tests on ten faces, ionisation energies were on average 0.4 eV off in HSE06 and 0.8 in r²SCAN, and up to 1.1 and 1.7 too low (MgO), and seven faces' affinities 0.3 and 0.4 eV off on average, and up to 0.9 and 1.2; the surface energy is untested."}, "notes": ["The band edges are the crystal's own, and leave out the face's states in the gap.", "The cut leaves half of one plane on each side, and a face that ends in a whole plane can have very different values.", "The cut breaks 10.9 Rh–O (2.05 Å) and 5.5 Mg–O (2.00 Å) bonds per nm², for the two new faces together.", "The slab is bare and stoichiometric. A learned potential (PET-OMat) chose its cut and starting positions, from which r²SCAN relaxed it, with its middle held. A reconstruction may have been missed.", "The remaining notes are on the crystal's structure and ground state.", "In our tests on compounds of Rh, Ir, Pd, Pt or Au with oxygen or a halogen, the gap in r²SCAN was typically 30 to 50% narrower than HSE06's, which may itself be too wide."], "caution": "Some of these results are doubtful; see the notes after them.", "structure": {"origin_choice": 2, "cell": {"a": 8.548}, "sites": [["Mg", "8a", 0.125, 0.125, 0.125], ["Rh", "16d", 0.5, 0.5, 0.5], ["O", "32e", 0.26, 0.26, 0.26]], "relaxed_in": "r²SCAN", "starting_structure": "a measured one from the Crystallography Open Database", "slab": {"atoms": 140, "thickness_A": 21.4, "surface_cell": {"a": 8.55, "b": 8.55, "gamma": 90.0}}}, "values": {"surface_energy_J_per_m2": 1.62, "ionisation_energy_eV": 4.54, "electron_affinity_eV": 2.95, "ionisation_energy_hse06_eV": 5.33, "electron_affinity_hse06_eV": 2.23, "gap_at_face_eV": 0.8, "filled_surface_states_above_valence_top_eV": 0.1, "empty_surface_states_below_conduction_bottom_eV": 0.68, "tensile_surface_stress_averaged_over_directions_N_per_m": 2.2, "outer_atoms_move_out_from_slab_middle_A": {"Mg": -1.29}}, "ground_state": {"method": "r²SCAN", "program": "dft", "energy_above_hull_meV_per_atom": 0, "magnetic_order": "none"}, "notes_on_the_results": {"notes": ["Relaxing forms new Mg–O bonds of 2.02 Å in place of severed ones.", "It moves Mg atoms by up to 2.0 Å, so the values are of a face that has rearranged, and may no longer end as it was cut.", "Another cut of this face gives 1.65 J/m², as the mean of its two sides.", "The remaining notes are on the crystal's structure and ground state.", "Learned potentials relaxed some other structures of this formula and put them higher, and DFT didn't calculate them, so one may still be lower."]}, "run_times": {"this_property": ["The learned potential PET-OMat, first guess at the structure, which DFT may not use (14 atoms): 10 s on 4 vCPUs (AMD EPYC).", "The learned potential PET-OMat, screening and relaxations of candidate slabs, 3 runs (at most 128 atoms): from 2.5 min (1 face) to 9.7 min (8 faces) on 16 vCPUs (AMD EPYC), summing to 15 min.", "r²SCAN single point, 19 runs: from 22 s (70 atoms, 16 k-points, cell with vacuum) to 7.9 min (140 atoms, 45 k-points, cell with vacuum) on 16 vCPUs (AMD EPYC), summing to 35 min.", "r²SCAN single point, 9 runs: from 12 s (14 atoms, 80 k-points) to 81 s (14 atoms, 1,296 k-points) on 4 vCPUs (AMD EPYC), summing to 6.1 min.", "r²SCAN relaxation in a fixed cell, 9 runs (cell with vacuum): from 59 s (56 atoms, 6 k-points, 9 steps) to 3.6 min (140 atoms, 9 k-points, 4 steps) on 16 vCPUs, summing to 18 min.", "r²SCAN single point with band energies, 4 runs (cell with vacuum): from 1.7 min (84 atoms, 20 k-points, bands at 16 k-points) to 6.1 min (140 atoms, 54 k-points, bands at 14 k-points) on 16 vCPUs (AMD EPYC), summing to 19 min.", "r²SCAN single point with band energies (14 atoms, 4×4×4 k-mesh, bands at 1 k-point): 8 s on 4 vCPUs (AMD EPYC).", "HSE06 single point (14 atoms, 4×4×4 k-mesh): 8 s on 16 vCPUs (AMD EPYC).", "HSE06 single point, 3 runs (84 atoms, cell with vacuum): from 28 min (4 k-points) to 85 min (8 k-points) on 32 vCPUs (AMD EPYC), summing to 2.4 h.", "HSE06 single point (56 atoms, 6 k-points, cell with vacuum): 19 min on 16 vCPUs (AMD EPYC).", "Together these used 104 vCPU-hours.", "These runs were for 6 cuts of its faces together."]}}